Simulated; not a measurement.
{"formula": "Sc6Ga2CO", "space_group": "Fm-3m", "property": "relaxed structure and formation energy", "method": {"name": "r²SCAN", "program": "dft", "known_error": "On alloys and other crystals with few anions or none in our tests, it missed measured formation enthalpies by 0.05 eV per atom and volumes by 1.5% on average. Its competing phases and elements may have used any of our builds. Put on one zero, their energies agreed within 0.13 meV per atom in nine of ten, but about one magnetic run in fifty ended in another state."}, "notes": ["A learned potential took the relaxation's first steps, and DFT finished it. No distortion of lower symmetry was looked for, except any that an order of spins or orbitals brings, so the crystal may be unstable against one.", "The hull is built from a list of measured and predicted phases of these elements, in the same method. Most of those were relaxed by a learned potential and then loosely by DFT, which in a few left the potential's cell as it was.", "In our tests the cohesive energies of 22 transition metals missed by 0.4 eV per atom on average, and a compound carries its elements' errors in proportion.", "The states at the Fermi level are averaged over about 0.1 eV."], "caution": "Some of these results are doubtful; see the notes after them.", "values": {"formation_energy_eV_per_atom": -1.25, "energy_above_hull_meV_per_atom": 0, "cohesive_energy_eV_per_atom": 5.28, "band_gap_eV": 0.0, "states_at_fermi_level_per_eV_per_atom": 0.44, "unenhanced_sommerfeld_coefficient_mJ_per_K2_per_mol_of_atoms": 1.04, "density_g_per_cm3": 4.26, "volume_Å3_per_atom": 17.03, "magnetic_order": "none", "dimensions_of_bonding": 3, "is_polar": false, "nearest_neighbours_Å": {"Sc–C": 2.19, "Sc–O": 2.21, "Sc–Ga": 3.11}, "neighbours": {"Sc": "1 C at 2.19 Å, 1 O at 2.21 Å (C–Sc–O 180°), 8 Sc (4 at 3.10 and 4 at 3.12 Å) and 4 Ga at 3.11 Å", "Ga": "12 Sc at 3.11 Å [cuboctahedron]", "C": "6 Sc at 2.19 Å [CSc₆ octahedron]", "O": "6 Sc at 2.21 Å [OSc₆ octahedron]"}, "lowest_mixture_of_other_formulas": [{"formula": "Sc3GaC", "space_group": "Pm-3m", "share_of_atoms": 0.5, "formation_energy_eV_per_atom": -0.786, "structure_is_from": "the Materials Project"}, {"formula": "Sc3GaO", "space_group": "Pm-3m", "share_of_atoms": 0.5, "formation_energy_eV_per_atom": -1.639, "structure_is_from": "OQMD"}], "energy_above_that_mixture_meV_per_atom": -37}, "structure": {"cell": {"a": 8.798}, "sites": [["Sc", "24e", 0.2489, 0, 0], ["Ga", "8c", 0.25, 0.25, 0.25], ["C", "4a", 0, 0, 0], ["O", "4b", 0.5, 0.5, 0.5]], "relaxed_in": "r²SCAN", "before_relaxation": {"source": "a guess, made by putting other elements into another crystal's structure, and relaxing or resizing it with learned potentials", "space_group": "Fm-3m", "cell": {"a": 8.814}, "sites": [["Sc", "24e", 0.2473, 0, 0], ["Ga", "8c", 0.25, 0.25, 0.25], ["C", "4a", 0, 0, 0], ["O", "4b", 0.5, 0.5, 0.5]]}}, "notes_on_the_results": {"notes": ["The formation energy is relative to hcp Sc (ferromagnetic in r²SCAN, unlike the real metal; the moments lower that metal by about 40 meV per Sc atom), α-Ga, graphite and O₂ molecules.", "Learned potentials relaxed some other structures of this formula and put them higher, and DFT didn't calculate them, so one may still be lower. The nearest is in space group P4/mmm, and is estimated to lie about 30 meV per atom higher.", "The relaxed crystal is itself among the listed phases, one built by analogy with a form of Sc₆Al₂CO.", "No lower state came from starting with parallel or opposed spins. The first, coarse run had moments, which died in the relaxation."]}, "run_times": {"relaxation_and_ground_state": ["The learned potential PET-MAD, first guess at the structure, which DFT may not use (10 atoms): 14 s on 4 vCPUs (AMD EPYC).", "r²SCAN single point, 8 runs (10 atoms): from 6 s (6×6×6 k-mesh, light settings) to 18 s (6×6×6 k-mesh, spin-polarised, light settings) on 4 vCPUs (AMD EPYC), summing to 89 s.", "r²SCAN single point, 3 runs (20 atoms, 108 k-points, spin-polarised, light settings): 9 s each on 16 vCPUs (AMD EPYC), summing to 27 s.", "r²SCAN relaxation, 2 runs (10 atoms, 6×6×6 k-mesh, spin-polarised, 4 steps): 11 s each on 16 vCPUs (AMD EPYC).", "r²SCAN single point with band energies (10 atoms, 7×7×7 k-mesh, bands at 68 k-points): 14 s on 4 vCPUs (AMD EPYC).", "Together these used 21 vCPU-minutes."]}}